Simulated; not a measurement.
{"formula": "AlAs", "space_group": "F-43m", "property": "a dopant's or impurity's charge states, levels and formation energy", "of": {"defect": "Er on Al's site"}, "series": ["Guests on Al's site in AlAs (F-43m)", "Er on Al's site in different crystals"], "results": {"r²SCAN": {"method": {"name": "r²SCAN supercell at one k-point, searched from several starting structures in PBEsol, corrected for its size, and set against HSE06's band edges, with the 4f electrons of Er held in the core, as many as Er³⁺ has", "program": "VASP 6.6.1 for the supercells and the alignment of the band edges, and our DFT code for the host's permittivities, gap in HSE06 and competing phases, with our own scripts for the search, the relaxations and the size correction", "known_error": "As it's run here, against 16 measured levels of s and p elements on a site (12 in Si or Ge), this method was 0.09 eV off on average, or 7% of the gap (34% at worst), where guessing mid-gap is 31% off. That passed our mark. It gave no value for 2 more. The tests of the method as it's run here weren't blind: the calculation, and our rules for which values count, were refined after results on those cases had been seen, though nothing was fitted to them. Any level at which the 4f shell of Er gains or loses an electron is missing, and so is any charge that needs one. Formation energies were checked only for 8 interstitial 3d metals in Si, and were 0.43 eV (16%) from measured ones on average, and mostly too low.", "formation_energies": "They are VASP's, all raised by 0.05 eV, which is our DFT code's difference from it on single points at a charge of 0, each with its own elements. That is because VASP's PAW files here are lighter."}, "values": {"host_band_gap_in_HSE06_eV": 2.09, "stable_charges": [0], "further_charges_may_be_stable": true, "transition_levels": [], "formation_energy_with_fermi_level_at_valence_band_top_eV": {"0": 2.05, "-1": 4.68}, "formation_energy_with_fermi_level_in_mid_gap_eV": 2.05, "growth_for_these_energies": {"favours_the_defect": "most", "chemical_potentials_from_elements_at_0_K_eV": {"Er": -3.52, "Al": -1.25}, "in_equilibrium_with": ["solid ErAs from the Materials Project"]}}, "bader_charges": {"method": "Bader's partition of r²SCAN's density in our DFT code, on VASP's structures and spins, in units of e. They are usually much smaller than formal charges.", "by_the_cell's_charge": {"0": {"guest": 1.71, "atom_that_it_replaces": 2.11, "nearest_neighbours": [{"element": "As", "count": 4, "mean_charge": -2.03, "in_the_perfect_crystal": -2.11}]}}}, "second_code": {"method": "Our DFT code repeated the stable states in r²SCAN as single points on VASP's structures and spins, with its own PAW files and its own energies of the elements. It then searched each for a lower electronic state, with the spin free and the atoms held. The structures, the band edges, any change in a larger supercell and any hydrogen-like estimate are taken from the first calculation, so those aren't checked. For a localised carrier only the closed shell at its structure was repeated, since its energy is taken from that.", "formation_energy_from_the_elements_in_mid_gap": {"VASP_eV": -0.27, "dft_eV": -0.22, "difference_as_percent": 19.0}, "search_by_charge": {"0": "It found no state more than 0.05 eV lower."}}}, "HSE06": {"method": {"name": "HSE06 supercell at one k-point, with the atoms relaxed from where r²SCAN left them after a search in PBEsol, and corrected for its size, with the 4f electrons of Er held in the core, as many as Er³⁺ has", "program": "Our DFT code, after the semilocal runs in VASP 6.6.1, with our own scripts for the search, the relaxations and the size correction", "known_error": "As it's run here, against 18 measured levels of s and p elements on a site (13 in Si or Ge), this method was 0.08 eV off on average, or 9% of the gap (36% at worst), and mostly too high, where guessing mid-gap is 32% off. That passed our mark. The tests of the method as it's run here weren't blind: the calculation, and our rules for which values count, were refined after results on those cases had been seen, though nothing was fitted to them. Any level at which the 4f shell of Er gains or loses an electron is missing, and so is any charge that needs one."}, "values": {"host_band_gap_eV": 2.09, "stable_charges": [0], "transition_levels": []}}, "DD-RSH-CAM": {"method": {"name": "DD-RSH-CAM supercell at one k-point, with the atoms relaxed from where r²SCAN left them after a search in PBEsol, and corrected for its size, with the 4f electrons of Er held in the core, as many as Er³⁺ has", "program": "Our DFT code, after the semilocal runs in VASP 6.6.1, with our own scripts for the search, the relaxations and the size correction", "known_error": "As it's run here, against 16 measured levels of s and p elements on a site (13 in Si or Ge), this method was 0.10 eV off on average, or 10% of the gap (42% at worst), and mostly too high, where guessing mid-gap is 31% off. That passed our mark. It gave no value for 2 more. The tests of the method as it's run here weren't blind: the calculation, and our rules for which values count, were refined after results on those cases had been seen, though nothing was fitted to them. Any level at which the 4f shell of Er gains or loses an electron is missing, and so is any charge that needs one."}, "values": {"stable_charges": null, "transition_levels": null}}}, "agreement": "The functionals r²SCAN and HSE06 agree that this defect stays neutral, with no donor or acceptor level. Further charges may be stable in r²SCAN. The defect has no settled list of charges in DD-RSH-CAM. Levels that aren't settled in DD-RSH-CAM are left out of this comparison, and may differ more. These results aren't independent: the hybrids start from r²SCAN's structures and spins, or from each other's, and try no other charge, and r²SCAN takes HSE06's band edges.", "formation_energy_from_the_elements_in_mid_gap": {"about": "The guest comes from its element at 0 K, and any atom that it replaces returns to its own, so no compound limits their chemical potentials. The Fermi level is in the middle of HSE06's gap, and each method has its own lowest charge there. The elements have r²SCAN's structures and magnetic orders in each method, but for weak moments and moves worth under 0.05 eV, and any change that r²SCAN found in a larger supercell is added in each. Unless it's noted otherwise, the r²SCAN and rev-vdW-DF2 values are VASP's, shifted by our DFT code's difference from it on single points in r²SCAN. The HSE06 value comes from the same code and supercells as its levels, with no dispersion forces. The rev-vdW-DF2 value comes from single points in VASP on r²SCAN's structures and spins, at each charge within 0.5 eV of the lowest in r²SCAN. HSE06's and rev-vdW-DF2's formation energies haven't been checked against measurements. The 4f electrons of Er are held in the core, in the metal too, which may move all these values alike by some tenths of an eV.", "r²SCAN": {"program": "VASP, shifted towards our DFT code", "charge": 0, "energy_eV": -0.22}, "HSE06": {"program": "our DFT code", "charge": 0, "energy_eV": -0.11, "by_charge_with_fermi_level_at_valence_band_top_eV": {"0": -0.11}}, "rev-vdW-DF2": {"program": "VASP, shifted towards our DFT code", "charge": 0, "energy_eV": 0.17}, "agreement": {"on_the_sign": "they disagree", "spread_eV": 0.39, "spread_as_percent_of_the_mean_size": 234}}, "explaining_quantities": {"about": "These are for the first supercell, and the charges that came out stable, except those whose energy is only an estimate. Each functional relaxes from the last one's structure, and stops once it's predicted to gain under 8 meV more (16 in r²SCAN, after its first step), so distances may be a few hundredths of an Å off its own minimum, or still the last one's. One k-point can split bonds that should be equal, by as much as 6% for a soft centre in a narrow gap, and so a splitting of that size doesn't show a real distortion. A guest's move off its site may be false too. Orbitals are Kohn–Sham ones at the supercell's one k-point, which misses the band edges, and count from that functional's own valence-band top with no correction for the cell's charge, so they aren't transition levels. The nearest atoms needn't all be bonded.", "host_band_edges_on_r²SCAN's_structure_with_the_mean_potentials_aligned": {"r²SCAN": {"valence_band_top_eV": 0.0, "conduction_band_bottom_eV": 1.81}, "HSE06": {"valence_band_top_eV": -0.24, "conduction_band_bottom_eV": 1.85}}, "host_static_permittivity_in_r²SCAN_principal_values": [10.2, 10.2, 10.2], "r²SCAN": {"moments_and_shares": "within VASP's atomic spheres", "nearest_atoms_of_the_replaced_atom_Å": {"As": [2.46, 2.46, 2.46, 2.46]}, "by_charge": {"+1": {"is_settled": false, "nearest_atoms_Å": {"As": [2.7, 2.7, 2.72, 2.74]}, "guest_off_its_site_Å": 0.51, "largest_move_of_a_host_atom_Å": 0.49, "percent_of_the_trapped_carrier_on_the_guest": 30}, "0": {"nearest_atoms_Å": {"As": [2.66, 2.67, 2.69, 2.71]}, "guest_off_its_site_Å": 0.16, "largest_move_of_a_host_atom_Å": 0.29, "the_cell's_moment_μB": 0, "highest_filled_orbital": {"eV": -0.08, "percent_on_the_guest": 14}, "lowest_empty_orbital": {"eV": 2.27, "percent_on_the_guest": 26}}}}, "HSE06": {"moments_and_shares": "Hirshfeld's and Voronoi's, in our DFT code", "nearest_atoms_of_the_replaced_atom_Å": {"As": [2.46, 2.46, 2.46, 2.46]}, "by_charge": {"0": {"no_atom_moved_in_this_functional": true, "nearest_atoms_Å": {"As": [2.66, 2.67, 2.69, 2.71]}, "guest_off_its_site_Å": 0.16, "largest_move_of_a_host_atom_Å": 0.29, "the_cell's_moment_μB": 0, "highest_filled_orbital": {"eV": -0.14, "percent_on_the_guest": 5}, "lowest_empty_orbital": {"eV": 2.58, "percent_on_the_guest": 7}}}}, "DD-RSH-CAM": {"moments_and_shares": "Hirshfeld's and Voronoi's, in our DFT code", "nearest_atoms_of_the_replaced_atom_Å": {"As": [2.46, 2.46, 2.46, 2.46]}, "by_charge": {"+2": {"is_settled": false, "nearest_atoms_Å": {"As": [2.79, 2.8, 2.85, 2.85]}, "guest_off_its_site_Å": 0.98, "largest_move_of_a_host_atom_Å": 0.75, "the_cell's_moment_μB": 0, "highest_filled_orbital": {"eV": -0.21, "percent_on_the_guest": 1}, "lowest_empty_orbital": {"eV": 1.09, "percent_on_the_guest": 8}}, "+1": {"is_settled": false, "nearest_atoms_Å": {"As": [2.72, 2.72, 2.75, 2.76]}, "guest_off_its_site_Å": 0.57, "largest_move_of_a_host_atom_Å": 0.54, "the_cell's_moment_μB": 1, "moment_on_the_guest_μB": 0.12, "highest_filled_orbital": {"eV": -0.09, "percent_on_the_guest": 5}, "lowest_empty_orbital": {"eV": 0.8, "percent_on_the_guest": 11}}, "0": {"is_settled": false, "nearest_atoms_Å": {"As": [2.69, 2.69, 2.71, 2.72]}, "guest_off_its_site_Å": 0.15, "largest_move_of_a_host_atom_Å": 0.31, "the_cell's_moment_μB": 0, "highest_filled_orbital": {"eV": -0.13, "percent_on_the_guest": 6}, "lowest_empty_orbital": {"eV": 2.72, "percent_on_the_guest": 7}}}}}, "structure": {"host": {"relaxed_in": "r²SCAN", "relaxed_by": "our DFT code", "cell": {"a": 5.679}, "sites": [["Al", "4a", 0, 0, 0], ["As", "4c", 0.25, 0.25, 0.25]], "starting_structure": "a measured one from the Crystallography Open Database"}, "defect_in_r²SCAN": {"supercell_vectors_Å": [[-8.518, 0.0, 8.518], [0.0, 8.518, 8.518], [-8.518, 8.518, 0.0]], "the_16_nearest_atoms_from_the_guest_by_charge_Å": {"+1, not settled": [["As", -1.77, -1.09, 1.71], ["As", 1.72, -1.09, -1.77], ["As", 1.39, 1.89, 1.39], ["As", -1.42, 1.86, -1.42], ["Al", 2.94, -2.37, -0.04], ["Al", -0.04, -2.37, 2.93], ["Al", -2.98, -2.36, -0.02], ["Al", -0.01, -2.36, -2.98], ["Al", 2.82, 0.51, 2.82], ["Al", -2.86, 0.51, -2.86], ["As", 1.37, -3.65, 1.37], ["As", -1.42, -3.65, -1.42], ["Al", -2.96, 0.65, 2.9], ["Al", 2.9, 0.65, -2.95], ["Al", -0.02, 3.31, 2.77], ["Al", 2.78, 3.31, -0.03]], "0": [["As", 1.55, -1.43, -1.62], ["As", -1.63, -1.43, 1.55], ["As", 1.49, 1.68, 1.49], ["As", -1.52, 1.65, -1.52], ["Al", 2.86, -2.74, -0.04], ["Al", -0.04, -2.74, 2.86], ["Al", -0.03, -2.73, -2.92], ["Al", -2.92, -2.73, -0.03], ["Al", 2.83, 0.16, 2.83], ["Al", 2.84, 0.16, -2.91], ["Al", -2.91, 0.16, 2.84], ["Al", -2.88, 0.16, -2.88], ["Al", -0.04, 3.01, 2.82], ["Al", 2.82, 3.01, -0.04], ["Al", -0.03, 3.0, -2.87], ["Al", -2.87, 2.99, -0.03]]}}}, "notes": {"on all the methods": ["Charges from +2 to −2 were calculated, in a supercell of 54 atoms whose images lie 12.0 Å apart. There, at one mean-value k-point, away from Γ, VASP relaxed 28 defect structures with PBEsol, and then, with r²SCAN, the best at each charge that the defect held. A relaxation stops, often at its first step in the second functional, once it is predicted to gain under 4 meV more in the first or 8 meV in the second (16 after its first step), and that gain is counted. One that runs out of steps may have up to 50 meV left. The size correction (after Kumagai and Oba) uses a static permittivity of 10.3. Of the structures in PBEsol, 8 began from random distortions, at charges of +1 and 0. Where PBEsol left other forms near the best there, the lowest few were relaxed in r²SCAN too. Last, four in PBEsol began from the best structure of a nearby charge. That stage found no clearly lower state that is counted.", "An electron that might trap itself beside it wasn't sought.", "Every value leaves out spin–orbit coupling, which in r²SCAN narrows the host's gap by 0.09 eV (5%).", "The host was relaxed with its symmetry kept. On a coarser k-mesh that both codes took, VASP's gap with the supercell's PAW files differs from our DFT code's in HSE06 by +0.011 eV (+0.5%), and in DD-RSH-CAM by +0.055 eV (+2.5%). The conduction-band bottom is set by our DFT code's gap, so depths below it from VASP's cells would change by as much against VASP's own.", "DD-RSH-CAM's share of exact exchange comes from the electronic permittivity in r²SCAN, and wasn't made self-consistent. Fitted to the screening in the random-phase approximation on r²SCAN's bands, its inverse range is 1.19 Å⁻¹.", "The search can still miss a lower structure. In 91 settled defects of a random sample, twelve further random starting structures at each charge that they held lowered the least energy at some Fermi level by over 0.1 eV in 11, in r²SCAN's first supercell. The median of those falls was 0.4 eV (17% of the gap), and the largest 1.9 eV. Counting unstable charges too, 27 of 424 states fell by over 0.1 eV. This record's values include no such further random structures.", "To scale any error here, 0.1 eV is 4.8% of this crystal's gap in HSE06. The tests and other runs of ours that the methods' notes cite mostly used earlier builds of the programs."], "on r²SCAN": ["Aligned by the mean electrostatic potential, HSE06's valence-band top lies 0.24 eV below r²SCAN's, and its conduction-band bottom 0.05 eV above r²SCAN's, whose gap is 1.81 eV with the supercell's settings. Unless it is said below, a deep level stays put while those edges move, so its depth changes by that edge's shift.", "With r²SCAN, VASP also ran the states that are stable or nearly so in a larger supercell, of 128 atoms whose images lie 16.1 Å apart, but at a charge of +1, a carrier that was held in the first cell didn't stay localised there by our test, which can be too strict. So they all keep the first cell's energies, of which that state's is less sure than usual. In the larger cell the trapped hole kept 22% of its orbital on its leading atom, against 30% in the first. So it isn't settled that the hole traps itself, and its trapped structure may come from the first cell's small size.", "At a charge of 0, it has 4 As at 2.66 to 2.71 Å, where Al had 4 As at 2.46 Å. At a charge of +1 the defect has the localised hole. 30% of its orbital is on one Er, with 48% in all on three As, up to 6.1 Å away. The Er's 4 bonds to As, of 2.66 to 2.71 Å, lengthen by 0.03 Å. The Er moves 0.27 Å relative to those neighbours.", "The 4f electrons of Er are held in the core, so any band edge, level or trapping that they would bring is left out.", "These further numbers aren't settled. The distortion that traps the hole costs 0.38 eV, so that its light would peak at 1.61 eV.", "At a charge of +1 the hole was trapped only in the first supercell, so it may be shallow, and that charge's energy and levels aren't settled. Whether a charge more positive than 0 is stable isn't known, since that turns on an energy that this method can't give.", "These numbers aren't settled, and are only for information. With the Fermi level at the valence-band top, the formation energy came out at 1.95 eV at a charge of +1. A localised carrier's energy is from an orbital of the distorted cell without it, and moves with its band edge from r²SCAN to HSE06. Counted from the valence-band top, the runs put the level (+1/0) at 0.10 eV.", "With the Fermi level at the valence-band top, the formation energy is 7.62 eV at a charge of −2. By these runs that charge is never stable, and in a larger cell the defect may not keep it.", "At a charge of −1, where it isn't stable, the last carriers may be the band's own, which only so small a cell holds near the defect.", "The chemical potentials rest on energies at 0 K in r²SCAN, by our DFT code, of the elements, the host and any competing phases, each relaxed within its symmetry and searched for lower magnetic states in small cells. Those phases were picked from lists of known and predicted crystals by earlier calculations and learned potentials' estimates, so one may have been missed. Unmeasured cells that seem to be only the host with a little of the guest weren't counted.", "The formation energy depends only on the difference between the two chemical potentials, and other pairs may give the same.", "In our DFT code's runs too the 4f electrons of Er were held in the core, which can put a potential that is counted from the metal some tenths of an eV off.", "Only the nearest neighbours are listed, so longer bonds may be left out."], "on HSE06": ["Our DFT code then relaxed the perfect cell and six of the defect's structures in HSE06, on the same lattice. The perfect cell's atoms hardly moved. The valence-band top is the perfect cell's highest level, moved by HSE06's step from its k-point to the true top, and the gap of 2.1 eV is HSE06's by our DFT code.", "At each structure's end our DFT code searched for a lower electronic state, with the net spin free. The atoms were held in that search, so it can miss a state that is lower only once they have moved. For the states that count it found none more than 0.03 eV lower.", "With r²SCAN, VASP also ran the states that are stable or nearly so in a larger supercell, of 128 atoms whose images lie 16.1 Å apart, but at a charge of +1, a carrier that was held in the first cell didn't stay localised there by our test, which can be too strict. So they all keep the first cell's energies, of which that state's is less sure than usual.", "The defect is neutral at every Fermi level, with no level found in the gap. No positive state was found to be stable in the gap (though the crossing (+1/0) lies only 0.02 eV inside the valence band). No negative state was found to be stable in the gap (though the crossing (0/−1) lies only 0.47 eV inside the conduction band).", "Counting from the valence-band top, the study from r²SCAN's energies, in the same gap, has (+1/0) at 0.10 eV. That study's energy at a charge of +1 isn't plain r²SCAN's, whose self-interaction tends to spread a carrier. The trapped hole's energy is taken from its orbital, as calculated in the same structure without that carrier. Not all of that study's levels are settled.", "At a charge of 0, it has 4 As at 2.66 to 2.71 Å, where Al had 4 As at 2.46 Å.", "At a charge of +2 it can rearrange, but the best such structure that was found misses being stable by 0.11 eV where it comes nearest: it has 4 As at 2.78 to 2.84 Å, where Al had 4 As at 2.46 Å, and lies 1.0 Å off the site, and 2 As atoms have moved 0.7 Å away from the defect's site.", "The defect's own relaxation in HSE06 gained 0.02 eV at +2, 0.01 eV at +1, 0.00 eV at 0, 0.01 eV at −1 and 0.01 eV at −2.", "The 4f electrons of Er are held in the core, so any band edge, level or trapping that they would bring is left out.", "Only the nearest neighbours are listed, so longer bonds may be left out."], "on DD-RSH-CAM": ["Our DFT code then relaxed the perfect cell and six of the defect's structures in DD-RSH-CAM, on the same lattice. The perfect cell's atoms hardly moved. The valence-band top is the perfect cell's highest level, moved by DD-RSH-CAM's step from its k-point to the true top, and the gap of 2.2 eV is DD-RSH-CAM's by our DFT code. DD-RSH-CAM's share of exact exchange falls from 100% at short range to 12% at long range, which is the inverse of the crystal's electronic permittivity, and is half way between at 0.4 Å.", "At each structure's end our DFT code searched for a lower electronic state, with the net spin free. The atoms were held in that search, so it can miss a state that is lower only once they have moved. For the states that count it found none more than 0.03 eV lower.", "With r²SCAN, VASP also ran the states that are stable or nearly so in a larger supercell, of 128 atoms whose images lie 16.1 Å apart, but at a charge of +1, a carrier that was held in the first cell didn't stay localised there by our test, which can be too strict. So they all keep the first cell's energies, of which that state's is less sure than usual.", "Its levels in DD-RSH-CAM aren't settled, since at a charge of +1 a carrier has a wide orbital, which in so small a cell gains up to 0.2 eV too much by exchange with itself.", "Counting from the valence-band top, the study from r²SCAN's energies, in HSE06's gap of 2.1 eV, has (+1/0) at 0.10 eV. That puts (+1/0) 1.99 eV below HSE06's conduction-band bottom. That study's energy at a charge of +1 isn't plain r²SCAN's, whose self-interaction tends to spread a carrier. The trapped hole's energy is taken from its orbital, as calculated in the same structure without that carrier. Not all of that study's levels are settled.", "These further numbers aren't settled. By DD-RSH-CAM's own states, at +2, +1, 0, −1 and −2, (+2/+1) lies 0.07 eV above the valence-band top, and (+1/0) lies 0.12 eV above the valence-band top. The energy of so spread a hole depends on the cell. At its one k-point, the perfect crystal's highest filled level lies 0.12 eV below the valence-band top, and the hole gains up to 0.21 eV by exchange with itself."]}, "run_times": ["HSE06 single point, with a search for lower states, in our DFT code (54 atoms): 316 s on 8 vCPUs (AMD EPYC).", "HSE06 relaxation, with a search for lower states, in our DFT code, 7 runs (54 atoms): 243 to 1,188 s each on 8 vCPUs (AMD EPYC, Intel Xeon).", "HSE06 band edges of the host in our DFT code (2 atoms): 8 s on 16 vCPUs (AMD EPYC).", "DD-RSH-CAM single point, with a search for lower states, in our DFT code (54 atoms): 390 s on 8 vCPUs (AMD EPYC).", "DD-RSH-CAM relaxation, with a search for lower states, in our DFT code, 7 runs (54 atoms): 156 to 3,509 s each on 8 vCPUs (AMD EPYC, Intel Xeon).", "DD-RSH-CAM band edges of the host in our DFT code (2 atoms): 10 s on 16 vCPUs (AMD EPYC).", "HSE06 single point of a reference in our DFT code, 2 runs (1 to 2 atoms): 11 to 21 s each on 8 vCPUs (AMD EPYC).", "r²SCAN single point, with a search for lower states, in our DFT code, 3 runs (54 atoms): 43 to 73 s each on 8 vCPUs (AMD EPYC).", "r²SCAN single point of a reference in our DFT code, 2 runs (1 to 2 atoms): 3 to 5 s each on 8 vCPUs (AMD EPYC)."]}